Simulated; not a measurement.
{"formula": "Cs2I4O11", "space_group": "P2_1/c", "property": "point defect", "of": {"defect": "C on O's site", "site": ["O", "4e", 0.0613, 0.7455, 0.7202]}, "method": {"name": "HSE06 supercell at one k-point, with the atoms held where r²SCAN left them after a search in PBEsol, and corrected for its size", "program": "VASP 6.6.1, with our DFT code for the band gap and the permittivities, and pydefect 0.10.1 for the correction", "known_error": "Only two deep acceptors' levels were checked, which were 0.06 and 0.13 eV deeper than measured; it binds localised holes less deeply than our study in r²SCAN, by up to 2 eV in the widest gaps."}, "notes": ["The remaining notes are on the crystal's structure and ground state.", "The gap in r²SCAN is typically 20 to 30% too narrow, by our tests."], "caution": "Some of these results are doubtful; see the notes after them.", "values": {"host_band_gap_eV": 4.33, "stable_charges": null, "transition_levels": [{"charges": "+4/+1", "above_valence_band_eV": null, "below_conduction_band_eV": null}, {"charges": "+1/0", "above_valence_band_eV": 1.8, "below_conduction_band_eV": 2.53}, {"charges": "0/-1", "above_valence_band_eV": 2.66, "below_conduction_band_eV": 1.67}, {"charges": "-1/-2", "above_valence_band_eV": 2.74, "below_conduction_band_eV": 1.59}]}, "structure": {"cell": {"a": 12.818, "b": 7.474, "c": 16.241, "beta": 121.85}, "sites": [["Cs", "4e", 0.1247, 0.2459, 0.0606], ["Cs", "4e", 0.37, 0.2474, 0.4288], ["I", "4e", 0.009, 0.5166, 0.2343], ["I", "4e", 0.2324, 0.7207, 0.731], ["I", "4e", 0.27, 0.7232, 0.4953], ["I", "4e", 0.4929, 0.037, 0.738], ["O", "4e", 0.0613, 0.7455, 0.7202], ["O", "4e", 0.0776, 0.5317, 0.8936], ["O", "4e", 0.1074, 0.1147, 0.2501], ["O", "4e", 0.1583, 0.6781, 0.6033], ["O", "4e", 0.1635, 0.548, 0.4208], ["O", "4e", 0.2371, 0.5387, 0.2347], ["O", "4e", 0.3286, 0.7066, 0.9201], ["O", "4e", 0.3867, 0.1142, 0.2433], ["O", "4e", 0.3975, 0.0349, 0.6078], ["O", "4e", 0.3979, 0.5791, 0.5774], ["O", "4e", 0.4109, 0.7452, 0.7521]], "relaxed_in": "r²SCAN", "starting_structure": "a measured one from the Crystallography Open Database"}, "ground_state": {"method": "r²SCAN", "program": "our DFT code", "energy_above_hull_meV_per_atom": 0, "magnetic_order": "none"}, "notes_on_the_results": {"notes": ["Charges from +4 to −2 were calculated, in a supercell of 136 atoms whose images lie 14.8 Å apart. There, at one mean-value k-point, away from Γ, VASP relaxed 27 defect structures with PBEsol, and then, with r²SCAN, the best at each charge that the defect held. A relaxation stops, often at its first step in the second functional, once it is predicted to gain under 4 meV more in the first or 8 meV in the second, and that gain is counted. One that runs out of steps may have up to 50 meV left. The size correction (after Kumagai and Oba) uses a static permittivity of 9 to 34 by axis. Of two sites it is on the one that is lowest at a charge of −2, by 1.97 eV in PBEsol. Its other charges were started only there, and on another site its levels may differ. Of the eleven sites that O has, only three were calculated.", "VASP then ran HSE06 on eight of the defect's structures and on the perfect cell, with the atoms held. Those are the states that were stable in r²SCAN or might become so, and the hybrid hasn't tested any other charge. The valence-band top is the perfect cell's highest level, moved by r²SCAN's step from its k-point to the true top, and the gap of 4.3 eV is HSE06's by our DFT code. These values leave out spin–orbit coupling, which narrows the ground state's gap by 0.07 eV.", "The study in r²SCAN has these doubts. The closed shell at a charge of +2 came out unstable beside a stable open one, from whose structure it wasn't started. So a lower form or spin of it may have been missed, and its energy and levels aren't settled. By this method a hole also traps itself in the perfect crystal, by 0.73 eV, so no more than the rest of its depth binds it to the defect. The hybrid ran only on its structures, so a level beside a charge of +2 isn't settled here either.", "As the Fermi level rises through the gap, the defect's charge seems to go from +4 to +1, then 0, then −1, then −2. (+4/+1) isn't settled, and came out 1.46 eV above the valence-band top and 2.87 eV below the conduction-band bottom. It takes more than one electron at once (negative U), and there the charge +3 lies 1.01 eV higher and +2 lies 0.83 eV higher. (+1/0) lies 1.80 eV above the valence-band top and 2.53 eV below the conduction-band bottom. (0/−1) lies 2.66 eV above the valence-band top and 1.67 eV below the conduction-band bottom. (−1/−2) lies 2.74 eV above the valence-band top and 1.59 eV below the conduction-band bottom.", "Counting from the valence-band top, the study from r²SCAN's energies, in the same gap, has (+4/+1) at 1.44 eV; (+1/0) at 1.90 eV; (0/−1) unsettled at 2.35 eV; (−1/−2) at 3.08 eV. That study's energy at a charge of −1 isn't plain r²SCAN's, whose self-interaction tends to spread a carrier. The trapped hole's energy is taken from its orbital, as calculated in the same structure without that carrier. Not all of that study's levels are settled.", "At a charge of −2, it has 2 O at 1.17 Å, where O had 2 I at 1.96 to 2.11 Å (of which 2 I are now 3.24 to 3.67 Å away), and lies 2.7 Å off the site, and 2 I atoms have moved 1.0 to 1.2 Å off their sites. At a charge of −1, with one unpaired electron and 70% of the atoms' spin on two I and one O, it has 2 O at 1.17 Å, where O had 2 I at 1.96 to 2.11 Å (of which 2 I are now 3.30 to 3.60 Å away), and lies 2.6 Å off the site, and one I atom has moved 1.3 Å off its site. At a charge of 0, it has 2 O at 1.17 Å, where O had 2 I at 1.96 to 2.11 Å (of which 2 I are now 3.19 to 3.82 Å away), and lies 2.6 Å off the site, and 2 I atoms have moved 1.1 to 1.3 Å off their sites. At a charge of +1, with one unpaired electron and 65% of the atoms' spin on one I and one O, it has 2 O at 1.17 Å, where O had 2 I at 1.96 to 2.11 Å (of which 2 I are now 3.22 to 3.87 Å away), and lies 2.6 Å off the site, and 2 I atoms have moved 1.1 to 1.4 Å off their sites. At a charge of +4, it has 3 O at 1.27 to 1.34 Å, where O had 2 I at 1.96 to 2.11 Å (of which 2 I are now 2.84 to 2.99 Å away), and lies 1.9 Å off the site, and 2 O atoms have moved 1.9 to 2.0 Å towards the defect's site.", "At a charge of +4, HSE06 leaves a force of 1.3 eV/Å, net of any in the perfect cell, on an atom, so that state might gain up to some tenths of an eV by relaxing. With self-interaction taken out, the study in r²SCAN traps a hole 3.08 eV from the valence-band top, at a charge of −1. Methods can differ by half an eV or more on such a carrier, even on one structure.", "It didn't settle on every site, so a lower one may have been missed.", "No charge more positive than +4 was calculated, though it may reach one, so a level may be missing. At a charge of −2, −1, 0 and +1 it has moved so far that it is really an interstitial beside a vacancy. Only the nearest neighbours are listed, so longer bonds may be left out.", "The charge −1 is stable by only 0.04 eV, which is within this method's error, so it may not be stable at all. In the study in r²SCAN, the last electron at a charge of −2 is bound hardly more deeply, if at all, than one that traps itself in the perfect crystal, which gains 1.68 eV with its self-interaction avoided. So it may belong or pass to the host, and that charge may not be stable. HSE06 often makes so wide a gap too narrow, by a few tenths of an eV or, in the widest, by over 2 eV, so levels may lie further from one edge or both than is given, and one just inside the true gap may be missed."]}, "run_times": {"this_property": ["Our DFT code, r²SCAN single point (68 atoms, 12 k-points): 31 s on 16 vCPUs (Intel Xeon).", "Our DFT code, HSE06 single point with band energies (68 atoms, 4 k-points, bands at 2 k-points): 6.9 min on 32 vCPUs (Intel Xeon).", "Our DFT code, r²SCAN single point with band energies (68 atoms, 16 k-points, bands at 4 k-points): 35 s on 16 vCPUs (Intel Xeon).", "Our DFT code, r²SCAN DFPT Γ-point phonons, permittivity and Born charges with their ground state (68 atoms, 12 k-points, further k-points of its own for the field's response): 17 min on 16 vCPUs (Intel Xeon).", "pydefect, finite-size charge corrections, 41 runs: 2 to 5 s each on 4 vCPUs, summing to 1.9 min.", "Its runs, timed or not, include those on the perfect crystal, and the semilocal search for the defect's structures."]}}